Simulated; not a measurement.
{"formula": "LaInO3", "space_group": "P6_3/mmc", "property": "band gap", "method": {"name": "HSE06, without phonons or spin–orbit coupling, but for the values that name the coupling", "program": "dft", "known_error": "In our tests on 31 oxides and halides of Zn, Cd, Ga, In, Ge, Sn or Sb, HSE06's gap was nearly always narrower than the measured one, by 0.55 eV on average."}, "notes": ["HSE06's band edges were sought on its k-mesh, at points where the ground state's bands lie at or near their edges, and where its own levels pointed to a narrower gap. So a place that symmetry doesn't fix is usually taken from those bands, and is only rough.", "Coordinates of k are in the reciprocal axes of the conventional cell."], "values": {"band_gap_eV": 3.64, "gap_type": "indirect", "valence_top_at": "near k = (0.25, 0.22, 0.34)", "conduction_bottom_at": "Γ", "least_direct_gap_eV": 3.94, "least_direct_gap_at": "Γ", "band_gap_with_spin_orbit_eV": 3.63}, "structure": {"cell": {"a": 3.837, "c": 12.318}, "sites": [["La", "2a", 0, 0, 0], ["In", "2c", "1/3", "2/3", 0.25], ["O", "2b", 0, 0, 0.25], ["O", "4f", "1/3", "2/3", 0.0818]], "relaxed_in": "r²SCAN", "starting_structure": "a calculated one from the Alexandria database"}, "ground_state": {"method": "r²SCAN", "program": "dft", "energy_above_hull_meV_per_atom": 30, "band_gap_eV": 2.72, "magnetic_order": "none"}, "notes_on_the_results": {"notes": ["The gap with spin–orbit coupling is HSE06's, less the 0.01 eV that the coupling takes from the gap in r²SCAN on this structure.", "The remaining notes are on the crystal's structure and ground state.", "The crystal lies 30 meV per atom above another structure of this formula, a measured one (COD 2013696) in space group Pnma."]}, "run_times": {"this_property": ["HSE06 single point with band energies (10 atoms, 72 k-points, bands at 1 k-point): 16 s on 16 vCPUs (AMD EPYC).", "r²SCAN+SOC single point with band energies (10 atoms, 72 k-points, with a search for the band edges over many further k-points): 9 s on 16 vCPUs (AMD EPYC).", "Together these used 6.7 vCPU-minutes.", "Of these, the runs added for a study of the band edges with spin–orbit coupling (methods run: r²SCAN+SOC) used 2.4 vCPU-minutes.", "A calculation may also rest on runs that weren't added for it."]}}